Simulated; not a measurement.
{"formula": "MgMnB14", "space_group": "Imma", "property": "refractive index and optical absorption", "method": {"name": "r²SCAN by independent particles, moved to HSE06's gap, without excitons, local fields, phonons or spin–orbit coupling", "program": "dft", "known_error": "Our tests don't cover a spectrum that fails its checks."}, "notes": ["Optical spectrum by independent particles, in the DFT code with r²SCAN, without excitons, local fields, phonons or spin–orbit coupling. Every transition is moved up by 0.66 eV, which makes the least direct gap 0.75 eV, as in HSE06. That is also its band gap.", "HSE06 can hold up moments and open a false gap in a compound that is really a metal, as many with one d electron or a mixed valence are.", "Coordinates of k are in the reciprocal axes of the conventional cell.", "The remaining notes are on the crystal's structure and ground state.", "r²SCAN can choose the wrong magnetic order, or give one to a crystal that really has none."], "caution": "Some of these results are doubtful; see the notes after them.", "structure": {"cell": {"a": 5.924, "b": 10.414, "c": 8.118}, "sites": [["Mg", "4e", 0, 0.25, 0.637], ["Mn", "4c", 0.25, 0.25, 0.25], ["B", "8h", 0, 0.0833, 0.1745], ["B", "8h", 0, 0.1408, 0.3818], ["B", "8h", 0, 0.1665, 0.973], ["B", "16j", 0.1571, 0.0642, 0.8369], ["B", "16j", 0.2469, 0.0789, 0.0454]], "relaxed_in": "r²SCAN", "starting_structure": "a calculated one from the Alexandria database"}, "values": {"refractive_index_at_589_nm": null, "onset_of_direct_absorption_at_1_per_μm_eV": null}, "ground_state": {"method": "r²SCAN", "program": "dft", "energy_above_hull_meV_per_atom": 32, "magnetic_order": "antiferromagnetic"}, "notes_on_the_results": {"notes": ["The unshifted direct gap is under 0.15 eV. The dipoles grow as one over that gap, and a shift doesn't shrink them, so the absorption near the edge can be far too high. So none of the figures in these notes is given as a value.", "The transition across r²SCAN's least direct gap, at the zone-boundary point k = (0.5, 0, 0.5), is weak: its Kane energy 2|p|²/m is 0.06 eV, as a mean over polarisations (0.18 along a, 0.00 along b and 0.00 along c). No transition at that point up to 3.0 eV higher has a mean Kane energy of 1 eV.", "Averaged over polarisations, absorption reaches 1 per μm (10⁴ cm⁻¹) at 0.78 eV, which is 0.02 eV above the band gap of 0.75 eV, and 10 per μm at 1.73 eV. At 589 nm (2.10 eV) it is 17 per μm.", "Some polarisation reaches 1 per μm at 0.75 eV, and at 1.34 eV all of them do, a spread of 0.59 eV. By axis, it is first reached at 0.75 eV along a, 0.88 eV along b and 1.34 eV along c.", "Up to 8 eV, the mean ε₂, smoothed by 0.1 eV, has peaks of 6.6 at 2.4 eV and 7.6 at 3.1 eV.", "With the ions held, the mean permittivity is 11.85 in the static limit, for a long-wave index of 3.44 and a birefringence of 0.344. At 589 nm the mean refractive index is 3.74 (4.20 along a, 3.55 along b and 3.49 along c), with a birefringence of 0.714. That photon's energy lies above the direct gap, so the index there is the real part of a complex one, and can change fast with the wavelength. The mean index doesn't rise from 656 nm to 486, where it is 3.72 and 3.31, so it has no Abbe number.", "Sunlight (AM1.5G) offers 57.6 mA/cm² above the band gap of 0.75 eV, of which a film 500 nm thick on a mirror, with no reflection at its front, absorbs 53.2. With only the radiative loss of a perfect absorber with that gap, the film's efficiency would be 23.0%.", "The shift exceeds the gap that it corrects, so the strength of the absorption near the edge is uncertain. In a magnet one shift for all transitions is crude, and those within an ion's own shell, which colour many such crystals, are missing.", "The remaining notes are on the crystal's structure and ground state.", "Calculated moments can open a gap as narrow as this crystal's in one that is really a metal, as r²SCAN's do in TaSe₂, though a real gap may also be wider."]}, "run_times": {"this_property": ["HSE06 single point with band energies, 2 runs (32 atoms, 32 k-points, spin-polarised): 33 s (bands at 1 k-point) and 45 s (bands at 7 k-points) on 16 vCPUs (AMD EPYC).", "HSE06 single point (32 atoms, 32 k-points, spin-polarised): 26 s on 16 vCPUs (AMD EPYC).", "r²SCAN single point with independent-particle optics (32 atoms, 160 k-points, 80-point k-mesh for the optics, 145 bands, k·p interpolation between the k-points, spin-polarised): 35 s on 16 vCPUs (AMD EPYC).", "r²SCAN single point with independent-particle optics (32 atoms, 160 k-points, 1 k-point for the optics, 46 empty bands, spin-polarised): 32 s on 16 vCPUs (AMD EPYC).", "Together these used 46 vCPU-minutes."]}}